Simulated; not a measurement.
{"formula": "Rb3AcO3", "space_group": "Imma", "property": "band gap", "method": {"name": "HSE06, without phonons or spin–orbit coupling, but for the values that name the coupling", "program": "dft", "known_error": "In our tests on 150 semiconductors to which it gave 1 to 4 eV, HSE06 missed the measured gap by 0.3 eV on average, and was up to about 1 eV too narrow in ionic ones."}, "notes": ["The change that spin–orbit coupling makes to the gap is from HSE06 made self-consistent with it.", "In our tests on 16 gaps under 4 eV, HSE06 with the coupling was 0.2 eV narrower than measured on average, and it can be 1 eV narrower in an ionic crystal."], "values": {"band_gap_eV": 2.07, "gap_type": "direct", "valence_top_at": "Γ", "conduction_bottom_at": "Γ", "least_direct_gap_eV": 2.07, "band_gap_with_spin_orbit_eV": 1.83, "least_direct_gap_with_spin_orbit_eV": 1.83}, "structure": {"cell": {"a": 7.542, "b": 7.898, "c": 11.62}, "sites": [["Rb", "4e", 0, 0.25, 0.2222], ["Rb", "8f", 0.2502, 0, 0], ["Ac", "4e", 0, 0.25, 0.7788], ["O", "4e", 0, 0.25, 0.9799], ["O", "8g", 0.25, 0.5444, 0.25]], "relaxed_in": "r²SCAN+rVV10", "starting_structure": "a calculated one from the Alexandria database"}, "ground_state": {"method": "r²SCAN+rVV10", "program": "dft", "energy_above_hull_meV_per_atom": 47, "band_gap_eV": 1.09, "band_gap_with_spin_orbit_eV": 0.89, "magnetic_order": "none"}, "run_times": {"this_property": ["HSE06 single point with band energies (14 atoms, 48 k-points, bands at 4 k-points): 35 s on 32 vCPUs (Intel Xeon).", "HSE06 single point (14 atoms, 16 k-points): 7 s on 16 vCPUs (AMD EPYC).", "HSE06+SOC single point (14 atoms, 16 k-points): 4.5 min on 32 vCPUs (Intel Xeon).", "Together these used 2.8 vCPU-hours."]}}